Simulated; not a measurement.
{"material": "amorphous Si₀.₈Ca₀.₂O₁.₃₁N₀.₃₃ on GaN", "family": "amorphous insulators on GaN and silicon carbide", "design": {"channel": "GaN", "host": "Si", "guest": "Ca", "share": 0.2, "nitrogen": 0.2}, "what": "one periodic stack of amorphous Si₀.₈Ca₀.₂O₁.₃₁N₀.₃₃ and GaN(0001), with two interfaces", "formula": "Ca10Ga120H18N138O72Si40", "method": "Quenched from the melt with the learned potential PET-MAD, and partly relaxed in r²SCAN with the channel's inner planes held. The barriers use this stack's line-up, HSE06 edges for the channel, and dielectric-dependent PBE0 edges for the vibrating glass. The channel is two mirrored halves, whose backs are capped with hydrogen and face each other across a gap.", "check_against_measurements": {"summary": "Barriers for holes were compared with 18 photoemission values from three groups, mostly of simple oxides on GaN. A change of insulator within one group's values was 0.63 eV off, against 1.03 eV for predicting no change, but among the metal oxides alone it was hardly better than predicting no change. Barriers for electrons failed the same check (1.6 eV off, no better than no change), and oxynitrides, the interface's own dipole and the other properties are unchecked.", "properties": {"barrier for holes": {"bar": "missed, with an error in a change of 0.63 eV, where 0.5 was allowed and predicting no change gives 1.03", "least_change_taken_as_resolved": "0.65 eV"}}, "failed": {"barrier for electrons": "an error in a change of 1.63 eV, against a bar of 0.50 and 1.60 for predicting no change"}}, "known_limit": "Against 12 measured cases on GaN and SiC, ten of this method's conduction edges were within about 0.8 eV, as often high as low. MgO's was about 3 eV too low, and that of an oxide of Al and Ti 1.5 eV too high. So a change in the barrier for electrons between insulators was no better than predicting none.", "caveats": ["By our own rule, a cell is partly crystallised if its cations' strongest Bragg peak is over half a perfect crystal's. Glassy ones have 0.15 to 0.4 of it, and some lie between.", "The hybrid's gaps of these glasses can miss those of real films by about 2 eV either way. Silica's is 9.9 eV against a measured 8.9 (Afanas'ev and Stesmans, 2000), and MgO's barriers on GaN are 2.3 eV for holes and 0.1 for electrons, against a measured 1.2 and 2.8 (Supardan and colleagues, 2019)."], "against_photoemission": "This very pair wasn't compared. In the check's SiO₂ on GaN, the barrier for holes is within 0.1 eV of the median of 2 series of measurements (whose values span 1.2 eV). Nitrogen moves the valence edge, and this design may miss by another amount.", "quench_ps": 13.8, "partly_crystallised": false, "strongest_bragg_peak_of_the_cations": 0.154, "barriers_ev": {"electrons": null, "holes": null}, "r2scan_gap_at_one_k_point_ev": 0.078, "largest_force_left_ev_angstrom": 0.112, "structure_from_learned_potential": {"lattice_angstrom": [[9.567, 5.524, 0.0], [-9.567, 5.524, 0.0], [0.0, 0.0, 49.011]], "sites_fractional": [["Ga", 1.0, 0.5116, 0.576], ["Ga", 0.1797, 0.8479, 0.5732], ["Ga", 0.0039, 0.9989, 0.5721], ["Ga", 0.1672, 0.334, 0.5668], ["Ga", 0.3375, 0.6707, 0.5663], ["Ga", 0.3419, 0.1741, 0.5708], ["Ga", 0.5123, 0.5004, 0.575], ["Ga", 0.6677, 0.8302, 0.5704], ["Ga", 0.503, 0.0037, 0.571], ["Ga", 0.6748, 0.3353, 0.5698], ["Ga", 0.8355, 0.6743, 0.5732], ["Ga", 0.831, 0.1679, 0.5728], ["N", 0.1706, 0.6731, 0.5608], ["N", 0.3415, 0.0085, 0.5577], ["N", 0.1665, 0.1677, 0.5588], ["N", 0.3391, 0.5008, 0.5618], ["N", 0.5016, 0.8349, 0.5575], ["N", 0.5078, 0.3374, 0.5584], ["N", 0.6659, 0.665, 0.5584], ["N", 0.839, 0.0024, 0.5601], ["N", 0.6703, 0.1655, 0.5573], ["N", 0.8397, 0.5103, 0.5594], ["N", 0.0073, 0.8361, 0.5596], ["N", 0.0009, 0.3403, 0.5625], ["Ga", 0.1652, 0.6678, 0.5195], ["Ga", 0.3344, 0.0007, 0.5187], ["Ga", 0.1663, 0.1645, 0.5184], ["Ga", 0.3364, 0.5005, 0.5186], ["Ga", 0.5016, 0.8353, 0.518], ["Ga", 0.5013, 0.3339, 0.519], ["Ga", 0.6667, 0.6658, 0.5192], ["Ga", 0.8344, 0.0004, 0.5196], ["Ga", 0.6666, 0.1661, 0.5184], ["Ga", 0.8343, 0.5023, 0.5197], ["Ga", 0.0005, 0.8329, 0.5196], ["Ga", 0.9977, 0.3342, 0.5195], ["N", 0.0, 0.5, 0.5064], ["N", 0.1667, 0.8333, 0.5064], ["N", 0.0, 0.0, 0.5064], ["N", 0.1667, 0.3333, 0.5064], ["N", 0.3333, 0.6667, 0.5064], ["N", 0.3333, 0.1667, 0.5064], ["N", 0.5, 0.5, 0.5064], ["N", 0.6667, 0.8333, 0.5064], ["N", 0.5, 0.0, 0.5064], ["N", 0.6667, 0.3333, 0.5064], ["N", 0.8333, 0.6667, 0.5064], ["N", 0.8333, 0.1667, 0.5064], ["Ga", 0.0, 0.5, 0.4665], ["Ga", 0.1667, 0.8333, 0.4665], ["Ga", 0.0, 0.0, 0.4665], ["Ga", 0.1667, 0.3333, 0.4665], ["Ga", 0.3333, 0.6667, 0.4665], ["Ga", 0.3333, 0.1667, 0.4665], ["Ga", 0.5, 0.5, 0.4665], ["Ga", 0.6667, 0.8333, 0.4665], ["Ga", 0.5, 0.0, 0.4665], ["Ga", 0.6667, 0.3333, 0.4665], ["Ga", 0.8333, 0.6667, 0.4665], ["Ga", 0.8333, 0.1667, 0.4665], ["N", 0.1667, 0.6667, 0.4534], ["N", 0.3333, 1.0, 0.4534], ["N", 0.1667, 0.1667, 0.4534], ["N", 0.3333, 0.5, 0.4534], ["N", 0.5, 0.8333, 0.4534], ["N", 0.5, 0.3333, 0.4534], ["N", 0.6667, 0.6667, 0.4534], ["N", 0.8333, 1.0, 0.4534], ["N", 0.6667, 0.1667, 0.4534], ["N", 0.8333, 0.5, 0.4534], ["N", 0.0, 0.8333, 0.4534], ["N", 1.0, 0.3333, 0.4534], ["Ga", 0.1667, 0.6667, 0.4135], ["Ga", 0.3333, 1.0, 0.4135], ["Ga", 0.1667, 0.1667, 0.4135], ["Ga", 0.3333, 0.5, 0.4135], ["Ga", 0.5, 0.8333, 0.4135], ["Ga", 0.5, 0.3333, 0.4135], ["Ga", 0.6667, 0.6667, 0.4135], ["Ga", 0.8333, 1.0, 0.4135], ["Ga", 0.6667, 0.1667, 0.4135], ["Ga", 0.8333, 0.5, 0.4135], ["Ga", 0.0, 0.8333, 0.4135], ["Ga", 1.0, 0.3333, 0.4135], ["N", 0.0, 0.5, 0.4004], ["N", 0.1667, 0.8333, 0.4004], ["N", 0.0, 0.0, 0.4004], ["N", 0.1667, 0.3333, 0.4004], ["N", 0.3333, 0.6667, 0.4004], ["N", 0.3333, 0.1667, 0.4004], ["N", 0.5, 0.5, 0.4004], ["N", 0.6667, 0.8333, 0.4004], ["N", 0.5, 0.0, 0.4004], ["N", 0.6667, 0.3333, 0.4004], ["N", 0.8333, 0.6667, 0.4004], ["N", 0.8333, 0.1667, 0.4004], ["Ga", 0.0, 0.5, 0.3605], ["Ga", 0.1667, 0.8333, 0.3605], ["Ga", 0.0, 0.0, 0.3605], ["Ga", 0.1667, 0.3333, 0.3605], ["Ga", 0.3333, 0.6667, 0.3605], ["Ga", 0.3333, 0.1667, 0.3605], ["Ga", 0.5, 0.5, 0.3605], ["Ga", 0.6667, 0.8333, 0.3605], ["Ga", 0.5, 0.0, 0.3605], ["Ga", 0.6667, 0.3333, 0.3605], ["Ga", 0.8333, 0.6667, 0.3605], ["Ga", 0.8333, 0.1667, 0.3605], ["N", 0.1667, 0.6667, 0.3474], ["N", 0.3333, 1.0, 0.3474], ["N", 0.1667, 0.1667, 0.3474], ["N", 0.3333, 0.5, 0.3474], ["N", 0.5, 0.8333, 0.3474], ["N", 0.5, 0.3333, 0.3474], ["N", 0.6667, 0.6667, 0.3474], ["N", 0.8333, 1.0, 0.3474], ["N", 0.6667, 0.1667, 0.3474], ["N", 0.8333, 0.5, 0.3474], ["N", 0.0, 0.8333, 0.3474], ["N", 1.0, 0.3333, 0.3474], ["H", 0.3333, 1.0, 0.3266], ["H", 0.1667, 0.1667, 0.3266], ["H", 0.3333, 0.5, 0.3266], ["H", 0.5, 0.8333, 0.3266], ["H", 0.6667, 0.6667, 0.3266], ["H", 0.6667, 0.1667, 0.3266], ["H", 0.8333, 0.5, 0.3266], ["H", 0.0, 0.8333, 0.3266], ["H", 1.0, 0.3333, 0.3266], ["Ga", 0.9963, 0.4955, 0.0015], ["Ga", 0.1601, 0.8221, 0.998], ["Ga", 0.9985, 0.9875, 0.9983], ["Ga", 0.177, 0.3362, 0.9992], ["Ga", 0.3296, 0.6665, 0.0012], ["Ga", 0.3311, 0.1625, 0.0057], ["Ga", 0.5054, 0.5056, 0.0034], ["Ga", 0.6649, 0.8339, 0.0037], ["Ga", 0.4963, 0.9938, 0.9944], ["Ga", 0.6681, 0.3356, 0.0005], ["Ga", 0.8307, 0.6623, 0.0011], ["Ga", 0.8354, 0.1673, 0.997], ["N", 0.1631, 0.6634, 0.0148], ["N", 0.3316, 0.9945, 0.0106], ["N", 0.1625, 0.1616, 0.0119], ["N", 0.3353, 0.501, 0.0136], ["N", 0.4955, 0.8356, 0.0131], ["N", 0.4963, 0.3315, 0.0136], ["N", 0.6676, 0.6667, 0.0157], ["N", 0.8391, 0.0033, 0.0117], ["N", 0.6642, 0.1623, 0.0099], ["N", 0.8327, 0.4982, 0.0146], ["N", 0.0012, 0.8301, 0.0139], ["N", 0.0044, 0.3284, 0.0118], ["Ga", 0.1658, 0.6666, 0.0535], ["Ga", 0.3331, 0.9964, 0.0525], ["Ga", 0.1642, 0.1657, 0.0531], ["Ga", 0.333, 0.5004, 0.0535], ["Ga", 0.4986, 0.834, 0.0529], ["Ga", 0.5008, 0.334, 0.054], ["Ga", 0.6678, 0.667, 0.0545], ["Ga", 0.8355, 0.0017, 0.0524], ["Ga", 0.6661, 0.165, 0.0515], ["Ga", 0.834, 0.5007, 0.0536], ["Ga", 0.0007, 0.8331, 0.053], ["Ga", 0.0003, 0.3324, 0.0523], ["N", 0.0, 0.5, 0.0661], ["N", 0.1667, 0.8333, 0.0661], ["N", 0.0, 0.0, 0.0661], ["N", 0.1667, 0.3333, 0.0661], ["N", 0.3333, 0.6667, 0.0661], ["N", 0.3333, 0.1667, 0.0661], ["N", 0.5, 0.5, 0.0661], ["N", 0.6667, 0.8333, 0.0661], ["N", 0.5, 0.0, 0.0661], ["N", 0.6667, 0.3333, 0.0661], ["N", 0.8333, 0.6667, 0.0661], ["N", 0.8333, 0.1667, 0.0661], ["Ga", 0.0, 0.5, 0.106], ["Ga", 0.1667, 0.8333, 0.106], ["Ga", 0.0, 0.0, 0.106], ["Ga", 0.1667, 0.3333, 0.106], ["Ga", 0.3333, 0.6667, 0.106], ["Ga", 0.3333, 0.1667, 0.106], ["Ga", 0.5, 0.5, 0.106], ["Ga", 0.6667, 0.8333, 0.106], ["Ga", 0.5, 0.0, 0.106], ["Ga", 0.6667, 0.3333, 0.106], ["Ga", 0.8333, 0.6667, 0.106], ["Ga", 0.8333, 0.1667, 0.106], ["N", 0.1667, 0.6667, 0.119], ["N", 0.3333, 1.0, 0.119], ["N", 0.1667, 0.1667, 0.119], ["N", 0.3333, 0.5, 0.119], ["N", 0.5, 0.8333, 0.119], ["N", 0.5, 0.3333, 0.119], ["N", 0.6667, 0.6667, 0.119], ["N", 0.8333, 1.0, 0.119], ["N", 0.6667, 0.1667, 0.119], ["N", 0.8333, 0.5, 0.119], ["N", 0.0, 0.8333, 0.119], ["N", 1.0, 0.3333, 0.119], ["Ga", 0.1667, 0.6667, 0.159], ["Ga", 0.3333, 1.0, 0.159], ["Ga", 0.1667, 0.1667, 0.159], ["Ga", 0.3333, 0.5, 0.159], ["Ga", 0.5, 0.8333, 0.159], ["Ga", 0.5, 0.3333, 0.159], ["Ga", 0.6667, 0.6667, 0.159], ["Ga", 0.8333, 1.0, 0.159], ["Ga", 0.6667, 0.1667, 0.159], ["Ga", 0.8333, 0.5, 0.159], ["Ga", 0.0, 0.8333, 0.159], ["Ga", 1.0, 0.3333, 0.159], ["N", 0.0, 0.5, 0.172], ["N", 0.1667, 0.8333, 0.172], ["N", 0.0, 0.0, 0.172], ["N", 0.1667, 0.3333, 0.172], ["N", 0.3333, 0.6667, 0.172], ["N", 0.3333, 0.1667, 0.172], ["N", 0.5, 0.5, 0.172], ["N", 0.6667, 0.8333, 0.172], ["N", 0.5, 0.0, 0.172], ["N", 0.6667, 0.3333, 0.172], ["N", 0.8333, 0.6667, 0.172], ["N", 0.8333, 0.1667, 0.172], ["Ga", 0.0, 0.5, 0.212], ["Ga", 0.1667, 0.8333, 0.212], ["Ga", 0.0, 0.0, 0.212], ["Ga", 0.1667, 0.3333, 0.212], ["Ga", 0.3333, 0.6667, 0.212], ["Ga", 0.3333, 0.1667, 0.212], ["Ga", 0.5, 0.5, 0.212], ["Ga", 0.6667, 0.8333, 0.212], ["Ga", 0.5, 0.0, 0.212], ["Ga", 0.6667, 0.3333, 0.212], ["Ga", 0.8333, 0.6667, 0.212], ["Ga", 0.8333, 0.1667, 0.212], ["N", 0.1667, 0.6667, 0.225], ["N", 0.3333, 1.0, 0.225], ["N", 0.1667, 0.1667, 0.225], ["N", 0.3333, 0.5, 0.225], ["N", 0.5, 0.8333, 0.225], ["N", 0.5, 0.3333, 0.225], ["N", 0.6667, 0.6667, 0.225], ["N", 0.8333, 1.0, 0.225], ["N", 0.6667, 0.1667, 0.225], ["N", 0.8333, 0.5, 0.225], ["N", 0.0, 0.8333, 0.225], ["N", 1.0, 0.3333, 0.225], ["H", 0.3333, 1.0, 0.2458], ["H", 0.1667, 0.1667, 0.2458], ["H", 0.3333, 0.5, 0.2458], ["H", 0.5, 0.8333, 0.2458], ["H", 0.6667, 0.6667, 0.2458], ["H", 0.6667, 0.1667, 0.2458], ["H", 0.8333, 0.5, 0.2458], ["H", 0.0, 0.8333, 0.2458], ["H", 1.0, 0.3333, 0.2458], ["Si", 0.7141, 0.3409, 0.6341], ["N", 0.2817, 0.6838, 0.7017], ["O", 0.4159, 0.9723, 0.9], ["O", 0.0063, 0.3536, 0.6926], ["O", 0.3432, 0.6043, 0.88], ["O", 0.9974, 0.4877, 0.9643], ["O", 0.4978, 0.9144, 0.8515], ["O", 0.897, 0.0026, 0.9041], ["Si", 0.2373, 0.668, 0.801], ["O", 0.4508, 0.0514, 0.7921], ["Si", 0.2223, 0.6085, 0.8613], ["Si", 0.8437, 0.8951, 0.7763], ["N", 0.6638, 0.8177, 0.7786], ["Si", 0.3925, 0.4162, 0.9461], ["O", 0.7928, 0.3953, 0.7047], ["Si", 0.3205, 0.9798, 0.8123], ["O", 0.0769, 0.4638, 0.8705], ["O", 0.6337, 0.5736, 0.7968], ["N", 0.3224, 0.1953, 0.6081], ["N", 0.3298, 0.0187, 0.8474], ["O", 0.5268, 0.9964, 0.6076], ["O", 0.8859, 0.3113, 0.8053], ["Si", 0.2801, 0.1998, 0.6769], ["Si", 0.502, 0.7241, 0.7637], ["O", 0.9096, 0.5227, 0.8964], ["Si", 0.5747, 0.5017, 0.7652], ["O", 0.6722, 0.2574, 0.9273], ["Si", 0.3078, 0.6591, 0.6692], ["O", 0.0968, 0.5591, 0.7849], ["N", 0.679, 0.5127, 0.9156], ["Si", 0.1342, 0.6256, 0.9528], ["O", 0.0422, 0.3298, 0.7599], ["Si", 0.642, 0.9636, 0.6194], ["N", 0.8215, 0.7051, 0.9645], ["O", 0.376, 0.6896, 0.7862], ["O", 0.8057, 0.1164, 0.6103], ["O", 0.2136, 0.0617, 0.6555], ["O", 0.3061, 0.917, 0.7282], ["O", 0.9203, 0.2945, 0.9113], ["O", 0.8866, 0.8898, 0.6557], ["Si", 0.7807, 0.7757, 0.6797], ["O", 0.9806, 0.6488, 0.7364], ["O", 0.6472, 0.8184, 0.9674], ["O", 0.374, 0.3316, 0.6564], ["O", 0.0326, 0.7728, 0.6422], ["O", 0.7631, 0.5008, 0.6408], ["O", 0.997, 0.5592, 0.6685], ["O", 0.4689, 0.9828, 0.9566], ["N", 0.114, 0.7693, 0.9603], ["N", 0.8702, 0.7378, 0.7007], ["Si", 0.7319, 0.9142, 0.9086], ["Si", 0.6755, 0.7307, 0.8077], ["O", 0.1687, 0.2478, 0.6878], ["N", 0.4659, 0.5596, 0.7545], ["O", 0.3705, 0.4991, 0.9209], ["Ca", 0.0345, 0.1502, 0.935], ["O", 0.1054, 0.0911, 0.8526], ["O", 0.8444, 0.393, 0.7604], ["Ca", 0.5563, 0.1741, 0.695], ["O", 0.3594, 0.1806, 0.7015], ["Si", 0.0845, 0.2139, 0.773], ["Si", 0.9704, 0.4009, 0.7791], ["Si", 0.8371, 0.1632, 0.6442], ["O", 0.6929, 0.843, 0.6929], ["O", 0.4806, 0.8157, 0.7411], ["Si", 0.372, 0.9222, 0.8681], ["Si", 0.4459, 0.3187, 0.6288], ["Ca", 0.9056, 0.8969, 0.8583], ["O", 0.5226, 0.5475, 0.9638], ["O", 0.2324, 0.7095, 0.6458], ["O", 0.2327, 0.4861, 0.6621], ["O", 0.2802, 0.6452, 0.9653], ["Si", 0.7434, 0.3998, 0.7369], ["Si", 0.3237, 0.616, 0.9135], ["Si", 0.6261, 0.3749, 0.9358], ["Si", 0.5912, 0.8863, 0.677], ["O", 0.4479, 0.3108, 0.9372], ["O", 0.2367, 0.7585, 0.8681], ["Ca", 0.2507, 0.4348, 0.7315], ["O", 0.2357, 0.8099, 0.8073], ["O", 0.4918, 0.341, 0.7757], ["Si", 0.6895, 0.5907, 0.6304], ["Si", 0.7749, 0.1932, 0.9303], ["N", 0.5423, 0.4755, 0.6123], ["Ca", 0.1088, 0.7686, 0.7029], ["O", 0.0226, 0.5592, 0.612], ["O", 0.1418, 0.2766, 0.8029], ["O", 0.1976, 0.2227, 0.7516], ["N", 0.6715, 0.0216, 0.9197], ["N", 0.7097, 0.5333, 0.7432], ["Si", 0.9835, 0.8012, 0.9497], ["Si", 0.3938, 0.8447, 0.7175], ["Si", 0.0093, 0.4606, 0.901], ["O", 0.6358, 0.8287, 0.6066], ["Si", 0.9008, 0.4065, 0.6816], ["O", 0.0054, 0.2286, 0.6473], ["O", 0.2429, 0.3298, 0.9622], ["O", 0.8512, 0.1811, 0.9585], ["O", 0.685, 0.7579, 0.9221], ["Si", 0.2547, 0.1278, 0.84], ["O", 0.6054, 0.2469, 0.7391], ["N", 0.8146, 0.7165, 0.6095], ["N", 0.1539, 0.5725, 0.9199], ["O", 0.4354, 0.7728, 0.9223], ["O", 0.3682, 0.2911, 0.8417], ["N", 0.5166, 0.9563, 0.6949], ["Si", 0.8356, 0.6182, 0.9011], ["Ca", 0.6448, 0.2475, 0.7904], ["Si", 0.6256, 0.8797, 0.8492], ["O", 0.6495, 0.8407, 0.8806], ["O", 0.8512, 0.8333, 0.8075], ["O", 0.9381, 0.0631, 0.7751], ["O", 0.2376, 0.5876, 0.8294], ["N", 0.8033, 0.2909, 0.6555], ["O", 0.6674, 0.6523, 0.6584], ["Ca", 0.3511, 0.129, 0.7516], ["O", 0.2293, 0.0603, 0.8073], ["Ca", 0.9769, 0.2146, 0.8352], ["O", 0.7408, 0.3194, 0.6029], ["Si", 0.068, 0.6463, 0.6401], ["Si", 0.8616, 0.6902, 0.7336], ["Ca", 0.575, 0.5964, 0.8796], ["Si", 0.6764, 0.704, 0.9532], ["Si", 0.9377, 0.8362, 0.6304], ["O", 0.2312, 0.9171, 0.6082], ["O", 0.0312, 0.9689, 0.9595], ["O", 0.5465, 0.2562, 0.6408], ["Si", 0.2135, 0.0387, 0.6226], ["Si", 0.4924, 0.9405, 0.9262], ["O", 0.7758, 0.0103, 0.841], ["N", 0.6973, 0.0039, 0.6519], ["O", 0.6722, 0.4009, 0.9671], ["O", 0.4724, 0.747, 0.6596], ["Ca", 0.3754, 0.4227, 0.8085], ["O", 0.0426, 0.9836, 0.6119], ["O", 0.9571, 0.7623, 0.9173], ["N", 0.5849, 0.7225, 0.8349], ["O", 0.8914, 0.8248, 0.7533], ["Si", 0.1092, 0.3339, 0.6713], ["O", 0.8077, 0.6746, 0.8728]]}, "structure_after_r2scan": {"lattice_angstrom": [[9.567, 5.524, 0.0], [-9.567, 5.524, 0.0], [0.0, 0.0, 49.011]], "sites_fractional": [["Ga", 0.9991, 0.5125, 0.5765], ["Ga", 0.1777, 0.8482, 0.5739], ["Ga", 0.0019, 0.9986, 0.5725], ["Ga", 0.1666, 0.3328, 0.5687], ["Ga", 0.3373, 0.6714, 0.5675], ["Ga", 0.3396, 0.1739, 0.5715], ["Ga", 0.5103, 0.5003, 0.5753], ["Ga", 0.6662, 0.8297, 0.5711], ["Ga", 0.5013, 0.0033, 0.5712], ["Ga", 0.6727, 0.3349, 0.5703], ["Ga", 0.8335, 0.6737, 0.574], ["Ga", 0.8295, 0.1674, 0.5733], ["N", 0.1701, 0.674, 0.561], ["N", 0.3398, 0.0084, 0.558], ["N", 0.1644, 0.1666, 0.5586], ["N", 0.3375, 0.5007, 0.5615], ["N", 0.5008, 0.8351, 0.5575], ["N", 0.5058, 0.337, 0.5586], ["N", 0.6646, 0.6651, 0.5585], ["N", 0.837, 0.0021, 0.5602], ["N", 0.6694, 0.1659, 0.5576], ["N", 0.838, 0.5094, 0.5597], ["N", 0.005, 0.8356, 0.5598], ["N", 0.0, 0.3403, 0.5628], ["Ga", 0.1653, 0.668, 0.5199], ["Ga", 0.3343, 0.0009, 0.5191], ["Ga", 0.1659, 0.1648, 0.5188], ["Ga", 0.3359, 0.5002, 0.5192], ["Ga", 0.5013, 0.8351, 0.5184], ["Ga", 0.501, 0.3339, 0.5194], ["Ga", 0.6665, 0.6658, 0.5195], ["Ga", 0.8342, 0.0003, 0.5199], ["Ga", 0.6665, 0.1662, 0.5188], ["Ga", 0.8342, 0.5023, 0.5201], ["Ga", 0.0002, 0.8328, 0.52], ["Ga", 0.998, 0.3344, 0.5202], ["N", 0.0, 0.5, 0.5064], ["N", 0.1667, 0.8333, 0.5064], ["N", 0.0, 0.0, 0.5064], ["N", 0.1667, 0.3333, 0.5064], ["N", 0.3333, 0.6667, 0.5064], ["N", 0.3333, 0.1667, 0.5064], ["N", 0.5, 0.5, 0.5064], ["N", 0.6667, 0.8333, 0.5064], ["N", 0.5, 0.0, 0.5064], ["N", 0.6667, 0.3333, 0.5064], ["N", 0.8333, 0.6667, 0.5064], ["N", 0.8333, 0.1667, 0.5064], ["Ga", 0.0, 0.5, 0.4665], ["Ga", 0.1667, 0.8333, 0.4665], ["Ga", 0.0, 0.0, 0.4665], ["Ga", 0.1667, 0.3333, 0.4665], ["Ga", 0.3333, 0.6667, 0.4665], ["Ga", 0.3333, 0.1667, 0.4665], ["Ga", 0.5, 0.5, 0.4665], ["Ga", 0.6667, 0.8333, 0.4665], ["Ga", 0.5, 0.0, 0.4665], ["Ga", 0.6667, 0.3333, 0.4665], ["Ga", 0.8333, 0.6667, 0.4665], ["Ga", 0.8333, 0.1667, 0.4665], ["N", 0.1667, 0.6667, 0.4534], ["N", 0.3333, 1.0, 0.4534], ["N", 0.1667, 0.1667, 0.4534], ["N", 0.3333, 0.5, 0.4534], ["N", 0.5, 0.8333, 0.4534], ["N", 0.5, 0.3333, 0.4534], ["N", 0.6667, 0.6667, 0.4534], ["N", 0.8333, 1.0, 0.4534], ["N", 0.6667, 0.1667, 0.4534], ["N", 0.8333, 0.5, 0.4534], ["N", 0.0, 0.8333, 0.4534], ["N", 1.0, 0.3333, 0.4534], ["Ga", 0.1667, 0.6667, 0.4135], ["Ga", 0.3333, 1.0, 0.4135], ["Ga", 0.1667, 0.1667, 0.4135], ["Ga", 0.3333, 0.5, 0.4135], ["Ga", 0.5, 0.8333, 0.4135], ["Ga", 0.5, 0.3333, 0.4135], ["Ga", 0.6667, 0.6667, 0.4135], ["Ga", 0.8333, 1.0, 0.4135], ["Ga", 0.6667, 0.1667, 0.4135], ["Ga", 0.8333, 0.5, 0.4135], ["Ga", 0.0, 0.8333, 0.4135], ["Ga", 1.0, 0.3333, 0.4135], ["N", 0.0, 0.5, 0.4004], ["N", 0.1667, 0.8333, 0.4004], ["N", 0.0, 0.0, 0.4004], ["N", 0.1667, 0.3333, 0.4004], ["N", 0.3333, 0.6667, 0.4004], ["N", 0.3333, 0.1667, 0.4004], ["N", 0.5, 0.5, 0.4004], ["N", 0.6667, 0.8333, 0.4004], ["N", 0.5, 0.0, 0.4004], ["N", 0.6667, 0.3333, 0.4004], ["N", 0.8333, 0.6667, 0.4004], ["N", 0.8333, 0.1667, 0.4004], ["Ga", 0.0, 0.5, 0.3605], ["Ga", 0.1667, 0.8333, 0.3605], ["Ga", 0.0, 0.0, 0.3605], ["Ga", 0.1667, 0.3333, 0.3605], ["Ga", 0.3333, 0.6667, 0.3605], ["Ga", 0.3333, 0.1667, 0.3605], ["Ga", 0.5, 0.5, 0.3605], ["Ga", 0.6667, 0.8333, 0.3605], ["Ga", 0.5, 0.0, 0.3605], ["Ga", 0.6667, 0.3333, 0.3605], ["Ga", 0.8333, 0.6667, 0.3605], ["Ga", 0.8333, 0.1667, 0.3605], ["N", 0.1667, 0.6667, 0.3474], ["N", 0.3333, 1.0, 0.3474], ["N", 0.1667, 0.1667, 0.3474], ["N", 0.3333, 0.5, 0.3474], ["N", 0.5, 0.8333, 0.3474], ["N", 0.5, 0.3333, 0.3474], ["N", 0.6667, 0.6667, 0.3474], ["N", 0.8333, 1.0, 0.3474], ["N", 0.6667, 0.1667, 0.3474], ["N", 0.8333, 0.5, 0.3474], ["N", 0.0, 0.8333, 0.3474], ["N", 1.0, 0.3333, 0.3474], ["H", 0.3333, 1.0, 0.3266], ["H", 0.1667, 0.1667, 0.3266], ["H", 0.3333, 0.5, 0.3266], ["H", 0.5, 0.8333, 0.3266], ["H", 0.6667, 0.6667, 0.3266], ["H", 0.6667, 0.1667, 0.3266], ["H", 0.8333, 0.5, 0.3266], ["H", 0.0, 0.8333, 0.3266], ["H", 1.0, 0.3333, 0.3266], ["Ga", 0.9956, 0.496, 0.0018], ["Ga", 0.1598, 0.8228, 0.9987], ["Ga", 0.9978, 0.9882, 0.998], ["Ga", 0.1753, 0.3355, 0.999], ["Ga", 0.3294, 0.6658, 0.0008], ["Ga", 0.3299, 0.1623, 0.0056], ["Ga", 0.504, 0.5039, 0.0029], ["Ga", 0.6632, 0.827, 0.0005], ["Ga", 0.495, 0.9939, 0.9947], ["Ga", 0.666, 0.3347, 0.0018], ["Ga", 0.8304, 0.6639, 0.0012], ["Ga", 0.8324, 0.1671, 0.9968], ["N", 0.1632, 0.6636, 0.015], ["N", 0.3313, 0.9949, 0.0112], ["N", 0.1616, 0.1619, 0.0123], ["N", 0.3339, 0.5001, 0.0135], ["N", 0.4971, 0.8349, 0.0123], ["N", 0.4939, 0.3304, 0.0144], ["N", 0.6661, 0.6643, 0.0158], ["N", 0.8349, 0.0003, 0.0107], ["N", 0.6628, 0.162, 0.0106], ["N", 0.832, 0.4984, 0.0149], ["N", 0.0017, 0.8317, 0.0143], ["N", 0.0027, 0.3279, 0.0117], ["Ga", 0.166, 0.6667, 0.0535], ["Ga", 0.3332, 0.9967, 0.0524], ["Ga", 0.164, 0.1657, 0.0529], ["Ga", 0.3329, 0.5004, 0.0531], ["Ga", 0.4995, 0.834, 0.0521], ["Ga", 0.5002, 0.3341, 0.0541], ["Ga", 0.6674, 0.667, 0.0541], ["Ga", 0.834, 0.0004, 0.0515], ["Ga", 0.6658, 0.1646, 0.0516], ["Ga", 0.8339, 0.5011, 0.0536], ["Ga", 0.0006, 0.8333, 0.053], ["Ga", 0.0002, 0.3322, 0.0521], ["N", 0.0, 0.5, 0.0661], ["N", 0.1667, 0.8333, 0.0661], ["N", 0.0, 0.0, 0.0661], ["N", 0.1667, 0.3333, 0.0661], ["N", 0.3333, 0.6667, 0.0661], ["N", 0.3333, 0.1667, 0.0661], ["N", 0.5, 0.5, 0.0661], ["N", 0.6667, 0.8333, 0.0661], ["N", 0.5, 0.0, 0.0661], ["N", 0.6667, 0.3333, 0.0661], ["N", 0.8333, 0.6667, 0.0661], ["N", 0.8333, 0.1667, 0.0661], ["Ga", 0.0, 0.5, 0.106], ["Ga", 0.1667, 0.8333, 0.106], ["Ga", 0.0, 0.0, 0.106], ["Ga", 0.1667, 0.3333, 0.106], ["Ga", 0.3333, 0.6667, 0.106], ["Ga", 0.3333, 0.1667, 0.106], ["Ga", 0.5, 0.5, 0.106], ["Ga", 0.6667, 0.8333, 0.106], ["Ga", 0.5, 0.0, 0.106], ["Ga", 0.6667, 0.3333, 0.106], ["Ga", 0.8333, 0.6667, 0.106], ["Ga", 0.8333, 0.1667, 0.106], ["N", 0.1667, 0.6667, 0.119], ["N", 0.3333, 1.0, 0.119], ["N", 0.1667, 0.1667, 0.119], ["N", 0.3333, 0.5, 0.119], ["N", 0.5, 0.8333, 0.119], ["N", 0.5, 0.3333, 0.119], ["N", 0.6667, 0.6667, 0.119], ["N", 0.8333, 1.0, 0.119], ["N", 0.6667, 0.1667, 0.119], ["N", 0.8333, 0.5, 0.119], ["N", 0.0, 0.8333, 0.119], ["N", 1.0, 0.3333, 0.119], ["Ga", 0.1667, 0.6667, 0.159], ["Ga", 0.3333, 1.0, 0.159], ["Ga", 0.1667, 0.1667, 0.159], ["Ga", 0.3333, 0.5, 0.159], ["Ga", 0.5, 0.8333, 0.159], ["Ga", 0.5, 0.3333, 0.159], ["Ga", 0.6667, 0.6667, 0.159], ["Ga", 0.8333, 1.0, 0.159], ["Ga", 0.6667, 0.1667, 0.159], ["Ga", 0.8333, 0.5, 0.159], ["Ga", 0.0, 0.8333, 0.159], ["Ga", 1.0, 0.3333, 0.159], ["N", 0.0, 0.5, 0.172], ["N", 0.1667, 0.8333, 0.172], ["N", 0.0, 0.0, 0.172], ["N", 0.1667, 0.3333, 0.172], ["N", 0.3333, 0.6667, 0.172], ["N", 0.3333, 0.1667, 0.172], ["N", 0.5, 0.5, 0.172], ["N", 0.6667, 0.8333, 0.172], ["N", 0.5, 0.0, 0.172], ["N", 0.6667, 0.3333, 0.172], ["N", 0.8333, 0.6667, 0.172], ["N", 0.8333, 0.1667, 0.172], ["Ga", 0.0, 0.5, 0.212], ["Ga", 0.1667, 0.8333, 0.212], ["Ga", 0.0, 0.0, 0.212], ["Ga", 0.1667, 0.3333, 0.212], ["Ga", 0.3333, 0.6667, 0.212], ["Ga", 0.3333, 0.1667, 0.212], ["Ga", 0.5, 0.5, 0.212], ["Ga", 0.6667, 0.8333, 0.212], ["Ga", 0.5, 0.0, 0.212], ["Ga", 0.6667, 0.3333, 0.212], ["Ga", 0.8333, 0.6667, 0.212], ["Ga", 0.8333, 0.1667, 0.212], ["N", 0.1667, 0.6667, 0.225], ["N", 0.3333, 1.0, 0.225], ["N", 0.1667, 0.1667, 0.225], ["N", 0.3333, 0.5, 0.225], ["N", 0.5, 0.8333, 0.225], ["N", 0.5, 0.3333, 0.225], ["N", 0.6667, 0.6667, 0.225], ["N", 0.8333, 1.0, 0.225], ["N", 0.6667, 0.1667, 0.225], ["N", 0.8333, 0.5, 0.225], ["N", 0.0, 0.8333, 0.225], ["N", 1.0, 0.3333, 0.225], ["H", 0.3333, 1.0, 0.2458], ["H", 0.1667, 0.1667, 0.2458], ["H", 0.3333, 0.5, 0.2458], ["H", 0.5, 0.8333, 0.2458], ["H", 0.6667, 0.6667, 0.2458], ["H", 0.6667, 0.1667, 0.2458], ["H", 0.8333, 0.5, 0.2458], ["H", 0.0, 0.8333, 0.2458], ["H", 1.0, 0.3333, 0.2458], ["Si", 0.7009, 0.341, 0.6351], ["N", 0.271, 0.6835, 0.703], ["O", 0.4078, 0.9792, 0.9006], ["O", 0.9934, 0.3534, 0.6932], ["O", 0.3277, 0.6051, 0.8803], ["O", 0.99, 0.4946, 0.9649], ["O", 0.4834, 0.9173, 0.8515], ["O", 0.891, 0.0161, 0.9028], ["Si", 0.2225, 0.6755, 0.8015], ["O", 0.4341, 0.0579, 0.7926], ["Si", 0.2095, 0.6171, 0.8618], ["Si", 0.8276, 0.9035, 0.776], ["N", 0.6488, 0.8284, 0.78], ["Si", 0.3831, 0.4144, 0.9456], ["O", 0.7837, 0.4015, 0.705], ["Si", 0.3049, 0.9866, 0.813], ["O", 0.0601, 0.4765, 0.8708], ["O", 0.6244, 0.5817, 0.7965], ["N", 0.3125, 0.1976, 0.6083], ["N", 0.317, 0.0255, 0.8483], ["O", 0.5168, 0.9919, 0.6078], ["O", 0.8705, 0.3147, 0.805], ["Si", 0.2678, 0.2015, 0.6771], ["Si", 0.4885, 0.7323, 0.7645], ["O", 0.8893, 0.5234, 0.9006], ["Si", 0.5637, 0.5093, 0.7651], ["O", 0.6704, 0.2723, 0.9263], ["Si", 0.2977, 0.6601, 0.6704], ["O", 0.0813, 0.5651, 0.7858], ["N", 0.6814, 0.5454, 0.9236], ["Si", 0.1295, 0.6291, 0.9531], ["O", 0.0287, 0.3385, 0.7598], ["Si", 0.6341, 0.9623, 0.6199], ["N", 0.8287, 0.7137, 0.9654], ["O", 0.3605, 0.6977, 0.7865], ["O", 0.7966, 0.1163, 0.6106], ["O", 0.2039, 0.0629, 0.6557], ["O", 0.2962, 0.9232, 0.7275], ["O", 0.9136, 0.3015, 0.9116], ["O", 0.8771, 0.8922, 0.6556], ["Si", 0.7714, 0.7791, 0.6797], ["O", 0.9745, 0.6671, 0.7388], ["O", 0.6332, 0.7874, 0.9654], ["O", 0.3601, 0.3333, 0.6564], ["O", 0.0255, 0.7759, 0.6426], ["O", 0.7518, 0.5012, 0.6417], ["O", 0.9857, 0.5592, 0.6685], ["O", 0.465, 0.9873, 0.9572], ["N", 0.1181, 0.7773, 0.9609], ["N", 0.8623, 0.7413, 0.7006], ["Si", 0.7269, 0.9242, 0.908], ["Si", 0.6642, 0.7373, 0.8076], ["O", 0.1524, 0.2435, 0.6877], ["N", 0.4545, 0.5686, 0.7556], ["O", 0.3637, 0.5052, 0.9216], ["Ca", 0.0319, 0.153, 0.9332], ["O", 0.0921, 0.0968, 0.8537], ["O", 0.8325, 0.4026, 0.7603], ["Ca", 0.5416, 0.172, 0.6961], ["O", 0.3486, 0.1853, 0.7016], ["Si", 0.0717, 0.2225, 0.7726], ["Si", 0.9562, 0.4076, 0.7793], ["Si", 0.8255, 0.1641, 0.6445], ["O", 0.6837, 0.845, 0.6932], ["O", 0.4703, 0.8247, 0.7418], ["Si", 0.3614, 0.9295, 0.8686], ["Si", 0.4349, 0.3207, 0.6293], ["Ca", 0.8941, 0.8989, 0.8562], ["O", 0.5114, 0.5315, 0.9646], ["O", 0.2237, 0.7116, 0.6469], ["O", 0.2206, 0.4869, 0.6629], ["O", 0.2719, 0.6395, 0.9656], ["Si", 0.7287, 0.404, 0.737], ["Si", 0.3142, 0.6201, 0.9138], ["Si", 0.6194, 0.3811, 0.9372], ["Si", 0.5806, 0.8872, 0.6774], ["O", 0.4433, 0.3145, 0.9348], ["O", 0.2254, 0.7662, 0.8697], ["Ca", 0.2398, 0.4575, 0.7328], ["O", 0.2189, 0.8162, 0.8083], ["O", 0.482, 0.3481, 0.7756], ["Si", 0.6808, 0.5925, 0.6308], ["Si", 0.7682, 0.2006, 0.9301], ["N", 0.5337, 0.4772, 0.6127], ["Ca", 0.0987, 0.7723, 0.704], ["O", 0.0158, 0.5635, 0.6122], ["O", 0.1261, 0.282, 0.8028], ["O", 0.19, 0.2377, 0.7519], ["N", 0.6643, 0.0288, 0.9202], ["N", 0.6969, 0.5385, 0.7426], ["Si", 0.9883, 0.8105, 0.9504], ["Si", 0.3834, 0.8488, 0.7177], ["Si", 0.9971, 0.4677, 0.9016], ["O", 0.6295, 0.8278, 0.607], ["Si", 0.889, 0.4074, 0.682], ["O", 0.9941, 0.2327, 0.6474], ["O", 0.2345, 0.3243, 0.9619], ["O", 0.843, 0.1878, 0.9587], ["O", 0.693, 0.7719, 0.9203], ["Si", 0.2418, 0.1343, 0.8412], ["O", 0.5928, 0.25, 0.7393], ["N", 0.8076, 0.7171, 0.6098], ["N", 0.1443, 0.5762, 0.9203], ["O", 0.4261, 0.7769, 0.9226], ["O", 0.3549, 0.2978, 0.8429], ["N", 0.5064, 0.9576, 0.695], ["Si", 0.8314, 0.6336, 0.9035], ["Ca", 0.6327, 0.2458, 0.7893], ["Si", 0.6145, 0.8875, 0.8491], ["O", 0.6353, 0.8508, 0.8808], ["O", 0.8402, 0.8413, 0.8068], ["O", 0.9263, 0.0709, 0.7744], ["O", 0.2253, 0.5969, 0.83], ["N", 0.79, 0.2902, 0.6562], ["O", 0.6585, 0.6553, 0.6584], ["Ca", 0.339, 0.1386, 0.7516], ["O", 0.2146, 0.0682, 0.8085], ["Ca", 0.9622, 0.2203, 0.8351], ["O", 0.7283, 0.3183, 0.604], ["Si", 0.0603, 0.6488, 0.6407], ["Si", 0.8491, 0.6971, 0.7339], ["Ca", 0.5648, 0.6113, 0.8784], ["Si", 0.6783, 0.683, 0.9484], ["Si", 0.9295, 0.8374, 0.6308], ["O", 0.225, 0.9201, 0.6085], ["O", 0.0356, 0.9777, 0.96], ["O", 0.5334, 0.2576, 0.6416], ["Si", 0.2053, 0.0403, 0.623], ["Si", 0.4849, 0.9453, 0.9262], ["O", 0.764, 0.0181, 0.8412], ["N", 0.6882, 0.0041, 0.6522], ["O", 0.6569, 0.392, 0.9687], ["O", 0.4618, 0.7464, 0.6603], ["Ca", 0.3603, 0.4155, 0.8073], ["O", 0.0348, 0.9845, 0.6121], ["O", 0.9599, 0.7765, 0.9179], ["N", 0.5814, 0.7303, 0.836], ["O", 0.8661, 0.8293, 0.7522], ["Si", 0.0972, 0.3346, 0.6719], ["O", 0.795, 0.6765, 0.8748]]}, "definitions": "The barrier for holes is the channel's valence edge less the insulator's, and that for electrons is the insulator's conduction edge less the channel's. By our own rule, the glass's valence edge passes over one filled level for every 20 anions, which in oxides usually puts it 0.2 to 0.7 eV under the highest, and with nitrogen can put it further. Its conduction edge passes over up to as many empty levels that are spread over fewer than ten atoms.", "notes_on_the_results": {"why_null": "Most of this design's stacks have no gap, so charge can cross their interfaces and pin the line-up. The mean barriers are left null, as are those of each stack with no gap."}, "run_times": ["r²SCAN and HSE06 on the channel's crystal (4 atoms): 11 s on 16 vCPUs (Intel Xeon).", "melt, quench and vibrations of the glass with PET-MAD, 6 runs (119 atoms): 2,065 to 2,385 s each on 4 vCPUs (AMD EPYC).", "r²SCAN relaxation of the glass in the DFT code, 6 runs (119 atoms): 214 to 523 s each on 16 vCPUs (Intel Xeon).", "levels of the glass in the DFT code, once with HSE06 and twice with dielectric-dependent PBE0, 6 runs (119 atoms): 252 to 469 s each on 16 vCPUs (Intel Xeon).", "melt and quench of the insulator on the channel with PET-MAD, 10 runs (308 atoms): 1,116 to 2,116 s each on 16 vCPUs (AMD EPYC, Intel Xeon).", "r²SCAN relaxation of the stack in the DFT code, 10 runs (398 atoms): 508 to 1,209 s each on 16 vCPUs (Intel Xeon)."]}